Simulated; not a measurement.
{"formula": "PrNi2Sb2", "space_group": "P4/nmm", "property": "orbital make-up of the electronic states", "method": {"name": "r²SCAN, with Löwdin's projections of the states", "program": "our DFT code", "known_error": "In our tests on 61 crystals, our DFT code and VASP agreed within 0.05 eV on a centre and 1 point on a share nine times in ten, but another choice of orbitals often changes a share by 10 to 60% of itself, and typically moves a centre by 0.1 eV, or by 0.3 for an early metal's d and 0.7 for a metal's p."}, "notes": ["Our DFT code projects the states on free atoms' orbitals, made orthogonal by Löwdin's method, and our own script averages over energy, so counts and shares are approximate.", "A shell's centre is the mean energy of the middle 80% of its filled states, over all its element's atoms, and its marks are the means around their 10% and 90% points. Its count includes its share of the bonds, so a formally empty shell has one too.", "Energies are from the Fermi level, and states are counted down to −12 eV, or −17 for Pr 5d, Sb 5s and Sb 5p. A shell may have gaps between its marks, so its centre is a mean and needn't be a level. Weight in a distant band can pull a mark far out, and the centre too.", "Densities of states are of both spins, and are converged to about 5%, except beside narrow peaks and in dips. Those at the Fermi level are averaged over about 0.1 eV, so beside a steep edge they take in its tail.", "The rest of the states lies in shells that aren't named, such as most elements' outer s, or in no orbital, as between the atoms. Most metals' empty p shells aren't projected on, so their neighbours' counts and shares take in part of that weight.", "The d shell of Pr is wide enough to take in part of the neighbours' states, so its weight in the filled states and at the Fermi level can be too high.", "These states are calculated without spin–orbit coupling, which would split Sb 5p.", "The remaining notes are on the crystal's structure and ground state.", "Pr is calculated as trivalent, with its 4f electrons held in the core, so their moment and levels are left out. Its PAW file is pslibrary's, regenerated with an added f projector that was set by agreement with VASP.", "The ground state's values with spin–orbit coupling are our DFT code's without it, plus the changes that VASP finds in r²SCAN, since our DFT code can't add it with our PAW files that hold 4f electrons in the core."], "caution": "The crystal's structure or ground state is in some doubt; see the notes after the results.", "values": {"filled_shells": {"Pr 5d": {"electrons_per_atom": 2.4, "centre_eV": -2.66, "lower_mark_eV": null, "upper_mark_eV": -0.4}, "Ni 3d": {"electrons_per_atom": 9.0, "centre_eV": -1.94, "lower_mark_eV": -3.5, "upper_mark_eV": -0.9}, "Sb 5s": {"electrons_per_atom": 1.6, "centre_eV": -10.15, "lower_mark_eV": -11.9, "upper_mark_eV": -5.3}, "Sb 5p": {"electrons_per_atom": 3.6, "centre_eV": -3.91, "lower_mark_eV": -6.3, "upper_mark_eV": -1.2}}, "states_at_the_fermi_level_per_eV_per_atom": 0.41, "mean_states_per_eV_per_atom_in_ranges_from_the_fermi_level": {"−1.5 to 0 eV": 0.88, "−0.3 to 0 eV": 0.52, "0 to 0.3 eV": 0.36, "0 to 1.5 eV": 0.32}, "shares_at_the_fermi_level_percent": {"Ni 3d": 46, "Sb 5p": 24, "Pr 5d": 21, "Sb 5s": 3, "the rest": 6}, "states_at_the_fermi_level_per_eV_per_atom_of_its_element": {"Pr 5d": 0.44, "Ni 3d": 0.47, "Sb 5s": 0.033, "Sb 5p": 0.25}}, "structure": {"origin_choice": 2, "cell": {"a": 4.47, "c": 9.979}, "sites": [["Pr", "2c", 0.25, 0.25, 0.239], ["Ni", "2a", 0.75, 0.25, 0], ["Ni", "2c", 0.25, 0.25, 0.6222], ["Sb", "2b", 0.75, 0.25, 0.5], ["Sb", "2c", 0.25, 0.25, 0.8745]], "relaxed_in": "r²SCAN", "starting_structure": "a calculated one from the Materials Project"}, "ground_state": {"method": "r²SCAN", "program": "our DFT code", "energy_above_hull_meV_per_atom": 0, "magnetic_order_without_4f_moments": "none"}, "notes_on_the_results": {"notes": ["Part of Pr 5d lies far down, among the s bands, which pull its lower mark down to −7.9 eV, so that isn't given as a value.", "Within 1.5 eV of the Fermi level the density of states, per eV and atom and averaged over about 0.1 eV, is highest (2.29) at the lower end of that range. Within 1.5 eV of the Fermi level it is lowest (0.25) at +1.00 eV.", "The remaining notes are on the crystal's structure and ground state.", "Learned potentials relaxed some other structures of this formula and put them higher, and DFT didn't calculate them, so one may still be lower."]}, "run_times": {"this_property": ["Our DFT code, r²SCAN single point with density of states (10 atoms, 256 k-points, 1,575-point k-mesh for the density of states): 25 s on 16 vCPUs (AMD EPYC)."]}}